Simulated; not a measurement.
{"formula": "Y2Rh5B2Sb", "space_group": "P4/mbm", "property": "orbital make-up of the electronic states", "method": {"name": "r²SCAN, with Löwdin's projections of the states", "program": "our DFT code", "known_error": "In our tests on 61 crystals, our DFT code and VASP agreed within 0.05 eV on a centre and 1 point on a share nine times in ten, but another choice of orbitals often changes a share by 10 to 60% of itself, and typically moves a centre by 0.1 eV, or by 0.3 for an early metal's d and 0.7 for a metal's p."}, "notes": ["Our DFT code projects the states on free atoms' orbitals, made orthogonal by Löwdin's method, and our own script averages over energy, so counts and shares are approximate.", "A shell's centre is the mean energy of the middle 80% of its filled states, over all its element's atoms, and its marks are the means around their 10% and 90% points. Its count includes its share of the bonds, so a formally empty shell has one too.", "Energies are from the Fermi level, and states are counted down to −12 eV, or −17 for Y 4d, B 2p, Sb 5s and Sb 5p. A shell may have gaps between its marks, so its centre is a mean and needn't be a level. Weight in a distant band can pull a mark far out, and the centre too.", "Densities of states are of both spins, and are converged to about 5%, except beside narrow peaks and in dips. Those at the Fermi level are averaged over about 0.1 eV, so beside a steep edge they take in its tail.", "The rest of the states lies in shells that aren't named, such as most elements' outer s, or in no orbital, as between the atoms. Most metals' empty p shells aren't projected on, so their neighbours' counts and shares take in part of that weight.", "The d shell of Y is wide enough to take in part of the neighbours' states, so its weight in the filled states and at the Fermi level can be too high.", "These states are calculated without spin–orbit coupling, which would split Sb 5p."], "values": {"filled_shells": {"Y 4d": {"electrons_per_atom": 2.0, "centre_eV": -3.53, "lower_mark_eV": -7.2, "upper_mark_eV": -1.1}, "Rh 4d": {"electrons_per_atom": 8.3, "centre_eV": -3.25, "lower_mark_eV": -5.5, "upper_mark_eV": -1.5}, "B 2p": {"electrons_per_atom": 2.4, "centre_eV": -4.31, "lower_mark_eV": -6.2, "upper_mark_eV": -1.5}, "Sb 5s": {"electrons_per_atom": 1.5, "centre_eV": -10.8, "lower_mark_eV": -12.1, "upper_mark_eV": -5.4}, "Sb 5p": {"electrons_per_atom": 3.3, "centre_eV": -4.68, "lower_mark_eV": -6.7, "upper_mark_eV": -1.6}}, "states_at_the_fermi_level_per_eV_per_atom": 0.28, "mean_states_per_eV_per_atom_in_ranges_from_the_fermi_level": {"−1.5 to 0 eV": 0.37, "−0.3 to 0 eV": 0.23, "0 to 0.3 eV": 0.36, "0 to 1.5 eV": 0.53}, "shares_at_the_fermi_level_percent": {"Rh 4d": 59, "Y 4d": 13, "B 2p": 8, "Sb 5p": 7, "Sb 5s": 3, "the rest": 10}, "states_at_the_fermi_level_per_eV_per_atom_of_its_element": {"Y 4d": 0.17, "Rh 4d": 0.33, "B 2p": 0.11, "Sb 5s": 0.072, "Sb 5p": 0.2}}, "structure": {"cell": {"a": 9.467, "c": 3.311}, "sites": [["Y", "4g", 0.1752, 0.6752, 0], ["Rh", "2c", 0, 0.5, 0.5], ["Rh", "8j", 0.071, 0.2244, 0.5], ["B", "4g", 0.3803, 0.8803, 0], ["Sb", "2a", 0, 0, 0]], "relaxed_in": "r²SCAN", "starting_structure": "a calculated one from the Alexandria database"}, "ground_state": {"method": "r²SCAN", "program": "our DFT code", "energy_above_hull_meV_per_atom": 11, "magnetic_order": "none"}, "notes_on_the_results": {"notes": ["Within 1.5 eV of the Fermi level the density of states, per eV and atom and averaged over about 0.1 eV, is highest (0.84) at the upper end of that range. Within 1.5 eV of the Fermi level it is lowest (0.23) at −0.20 eV."]}, "run_times": {"this_property": ["Our DFT code, r²SCAN single point with density of states (20 atoms, 176 k-points, 980-point k-mesh for the density of states): 69 s on 16 vCPUs (Intel Xeon)."]}}